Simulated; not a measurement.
{"formula": "Sr2Pt4InGe3", "space_group": "P-4m2", "property": "electric field gradients and quadrupole couplings", "method": {"name": "r²SCAN", "program": "dft", "known_error": "These runs use's own PAW data, which differ from the ground state's."}, "notes": ["The gradients are for atoms at rest. Vzz is the tensor's principal value of largest size. A coupling is the size of eQVzz/h, for the isotope's tabulated quadrupole moment Q (Stone, IAEA, INDC(NDS)-0833, 2021). A site's number counts its element's sites in the structure's order.", "Spin–orbit coupling is left out, which can move the gradients at and beside Pt and In. In our tests it moved some heavy elements' by next to nothing, and Bi's in Bi₂Se₃ by over half."], "caution": "Some of these results are doubtful; see the notes after them.", "values": {"sites": {"Sr": {"Vzz_1e21_V_per_m2": 2.21, "asymmetry": 0.3, "isotope": "87Sr", "quadrupole_coupling_size_MHz": 16.3, "highest_NQR_line_MHz": 2.7}, "Pt1": {"Vzz_1e21_V_per_m2": 12.3, "asymmetry": 0.0, "Vzz_axis": "along c"}, "Pt2": {"Vzz_1e21_V_per_m2": 11.6, "asymmetry": 0.0, "Vzz_axis": "along c"}, "Pt3": {"Vzz_1e21_V_per_m2": 11.6, "asymmetry": 0.31, "Vzz_axis": "at right angles to c"}, "In": {"Vzz_1e21_V_per_m2": -5.71, "asymmetry": 0.0, "isotope": "115In", "quadrupole_coupling_size_MHz": 107, "highest_NQR_line_MHz": 17.8}, "Ge1": {"Vzz_1e21_V_per_m2": -4.86, "asymmetry": 0.0, "isotope": "73Ge", "quadrupole_coupling_size_MHz": 23.0, "highest_NQR_line_MHz": 3.84}, "Ge2": {"Vzz_1e21_V_per_m2": -3.12, "asymmetry": 0.13, "isotope": "73Ge", "quadrupole_coupling_size_MHz": 14.8, "highest_NQR_line_MHz": 2.46}}}, "structure": {"cell": {"a": 4.437, "c": 10.396}, "sites": [["Sr", "2g", 0, 0.5, 0.2442], ["Pt", "1a", 0, 0, 0], ["Pt", "1b", 0.5, 0.5, 0], ["Pt", "2g", 0, 0.5, 0.6417], ["In", "1c", 0.5, 0.5, 0.5], ["Ge", "1d", 0, 0, 0.5], ["Ge", "2g", 0, 0.5, 0.8797]], "relaxed_in": "r²SCAN", "starting_structure": "a calculated one from the Alexandria database"}, "ground_state": {"method": "r²SCAN", "program": "dft", "energy_above_hull_meV_per_atom": 28, "magnetic_order": "none"}, "notes_on_the_results": {"notes": ["By Löwdin's projections in the DFT code, Pt1's d orbitals hold 9.03 electrons, and dxy + dx²−y² − (dxz + dyz)/2 − dz² is −0.07, with z along the axis of Vzz; Pt2's d orbitals hold 9.03 electrons, and dxy + dx²−y² − (dxz + dyz)/2 − dz² is −0.06, with z along the axis of Vzz; Pt3's d orbitals hold 9.05 electrons, and dxy + dx²−y² − (dxz + dyz)/2 − dz² is −0.01, with z along the axis of Vzz. These counts move charge from anions to cations, so they compare only between sites with like neighbours, and to about 0.03 electron. A positive imbalance makes Vzz more positive, but uneven p orbitals, which aren't counted, often outweigh it.", "The gradient at Pt1, Pt2 and Pt3 is what is left of large parts that cancel.", "At Sr, In, Ge1 and Ge2, a coarser mesh of k-points may change the gradient by up to a quarter, or by 0.04 × 10²¹ V/m² where it is small.", "We haven't compared a gradient at Pt1, Pt2 and Pt3 with measurement, so the known error doesn't cover it."]}, "run_times": {"this_property": ["r²SCAN single point with electric field gradients (10 atoms, 1,960 k-points): 81 s on 4 vCPUs (Intel Xeon).", "r²SCAN single point with electric field gradients on a coarser k-mesh as a check (10 atoms, 968 k-points): 87 s on 4 vCPUs (Intel Xeon).", "r²SCAN single point (10 atoms, 432 k-points): 40 s on 4 vCPUs (AMD EPYC).", "Together these used 14 vCPU-minutes."]}}